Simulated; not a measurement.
{"formula": "TaCo3", "space_group": "R-3m", "property": "surface energy and work function", "of": {"face": "(1 0 -1 1)", "termination": "half a plane of Co, with 2 Co at 0.93 Å and Co at 1.12 Å beneath it as cut"}, "method": {"name": "r²SCAN on a slab", "program": "dft", "known_error": "In our r²SCAN tests on four faces of Fe and Ni, work functions were 0.25 to 1.0 eV too low, and Fe's mean surface energy matched measurement; other magnets' are untested."}, "notes": ["The slab was started in the crystal's magnetic order, and no other was tried at the face.", "The surface stress is rough: in our test on one face of a metal, it went from 0.8 to 1.9 N/m with the mesh and the thickness.", "The moments are sizes, for each element's outermost atoms, however deep those lie. Each is within a sphere whose radius is about 0.4 of its atom's shortest bond, so a change in that bond at the face changes the value by that alone.", "The cut leaves half of one plane on each side, and a face that ends in a whole plane can have very different values.", "The cut breaks 36.5 Co–Co (2.43 to 2.56 Å) and 24.3 Ta–Co (2.56 to 2.62 Å) bonds per nm², for the two new faces together.", "The slab is bare and stoichiometric. A learned potential (PET-OMat) chose its cut and starting positions, from which r²SCAN relaxed it. A reconstruction may have been missed, and no other thickness was tried.", "The values leave out spin–orbit coupling.", "The remaining notes are on the crystal's structure and ground state.", "r²SCAN puts the magnetic metals Cr, Fe and Co too low in energy beside many of their compounds, so one that has been made can seem unstable, most of all where that element is among its competing phases.", "r²SCAN can give a metal moments that are too large, or that the real one lacks, and can choose the wrong order."], "structure": {"cell": {"a": 5.129, "c": 18.711}, "sites": [["Ta", "3a", 0, 0, 0], ["Ta", "6c", 0, 0, 0.218], ["Co", "9e", 0.5, 0, 0], ["Co", "18h", 0.1753, 0.8247, 0.1102]], "relaxed_in": "r²SCAN", "starting_structure": "a measured one from the Crystallography Open Database", "slab": {"atoms": 72, "thickness_A": 13.0, "surface_cell": {"a": 5.13, "b": 12.82, "gamma": 90.0}}}, "values": {"surface_energy_J_per_m2": 2.71, "work_function_eV": 4.58, "tensile_surface_stress_averaged_over_directions_N_per_m": 2.1, "outer_atoms_move_out_from_slab_middle_A": {"Co": -0.07}, "moment_within_spheres_of_topmost_atoms_μB": {"Co": 1.83}, "their_moment_within_spheres_in_the_crystal_μB": {"Co": 0.99}}, "ground_state": {"method": "r²SCAN", "program": "dft", "energy_above_hull_meV_per_atom": 21, "magnetic_order": "ferromagnetic"}, "notes_on_the_results": {"notes": ["Another cut of this face gives 2.71 J/m², as the mean of its two sides."]}, "run_times": {"this_property": ["The learned potential PET-OMat, first guess at the structure, which DFT may not use (12 atoms): 12 s on 4 vCPUs (AMD EPYC).", "The learned potential PET-OMat, screening and relaxations of candidate slabs, 3 runs (at most 96 atoms): from 53 s (1 face) to 2.2 min (12 faces) on 16 vCPUs (AMD EPYC), summing to 4.0 min.", "r²SCAN relaxation in a fixed cell, 4 runs (spin-polarised, cell with vacuum): from 25 s (24 atoms, 64 k-points, 4 steps) to 5.5 min (72 atoms, 24 k-points, 6 steps) on 16 vCPUs, summing to 15 min.", "r²SCAN single point, 8 runs (spin-polarised): from 20 s (12 atoms, 11×11×11 k-mesh) to 4.3 min (72 atoms, 55 k-points, cell with vacuum) on 16 vCPUs (AMD EPYC), summing to 17 min.", "Together these used 9.6 vCPU-hours.", "These runs were for 4 cuts of its faces together."]}}